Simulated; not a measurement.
{"fragment": "BBB", "formula": "B3", "face": "θ-CuAl₂(001)", "about": "Part of a survey of atoms and small clusters of C, B, Si and P, some with N or O, which a precursor or co-reactant might leave in the thermal atomic layer deposition of CuAl2 on itself. The slab was cut from the crystal at rev-vdW-DF2's lattice (a = 6.044, c = 4.870 Å), and is 7.1 Å thick, with its lowest 55% of atoms held and Al outermost. In rev-vdW-DF2 it had the lowest surface energy of 29 endings of 9 low-index faces that aren't polar, each in its smallest cell, at chemical potentials midway between those of the film's equilibria with its two neighbouring solids. In rev-vdW-DF2's tests of this slab with Cl, CO and an adatom, a finer k-mesh than the energies' moved an energy of adsorption by up to 0.07 eV (5.8%), a wider cell (where the site was the same) by 0.02 eV (1.8%), and more held layers by 0.10 eV (8.0%), where the percentages are of those energies' mean size. The film is taken to be this form of the crystal, though it may grow in another, or be amorphous.", "method": "Plane-wave PAW DFT. rev-vdW-DF2 made the structures and vibrations, from starts that learned potentials proposed, and r²SCAN+rVV10, optB88-vdW and RPBE are single points on those structures. optB88-vdW is close kin to rev-vdW-DF2, so their agreement shows little, and RPBE has no dispersion, so it binds large fragments too weakly. A star marks what is adsorbed. Each fragment is alone in its cell on a clean face, where a film that grows is crowded and rough. Energies are electronic, with no zero-point energy unless they say so. The slab is Al64Cu24, with its lowest 48 atoms held, in a cell of 1.46 nm² by 22.5 Å, with a dipole correction. Its k-mesh is 3×3 for structures and 3×3 for energies, which are extrapolated from a Gaussian smearing of 0.2 eV. Each energy had a search for lower electronic states. rev-vdW-DF2's also tested for a magnet, and the other methods have spin only where it found one. Free molecules and solids were relaxed in rev-vdW-DF2 too, in cells and meshes of their own, and each method has one cutoff for them and the slab. Atoms count as bonded within 1.22 times the sum of their covalent radii plus 0.1 Å, and hollows of different stacking aren't told apart. Wavenumbers are with the slab held still, so by the reduced mass the stretch of a bond to one of its atoms is too low, by up to about half where that atom is much the lighter.", "search": "The learned potential PET-MAD relaxed 112 starts, which were made by docking it at random sites. It then tried 64 changes to the lowest. Another learned potential relaxed 144 more starts. DFT relaxed 5 of the proposed structures.", "known_errors": ["Against 9 binding energies of H, O and small molecules on Ru, Rh and Ir, derived from measurements, the mean absolute error was 0.33 eV (29% of the mean size) in rev-vdW-DF2, 0.49 (43%) in r²SCAN+rVV10, 0.33 (29%) in optB88-vdW and 0.29 (25%) in RPBE. In rev-vdW-DF2, all of them were too strong. RPBE's error is mostly that of NH₃ and two alkanes, which it binds too weakly or not at all. In rev-vdW-DF2, 7 differences between them of over 0.2 eV (0.61 on average) were 25% off, and 100% had the right sign. So rev-vdW-DF2 missed our pass mark (0.2 eV and 25%, with differences under 50% off and 85% right in sign). Trends between faces are barely tested. No measured case had a halogen, a precursor or a large ligand, or was on Mo or a compound.", "No measured case had B, Si, P, a bare cluster or a C–C scission, and the error in an energy of formation grows with each atom.", "A random 75 early fragments were searched again, about three times as hard and from another seed. In rev-vdW-DF2 that found a state over 0.1 eV lower (3% of a mean formation energy) in 6 of them, by at most 0.8 eV. The larger ones among them had had about 50 to 65 starts on PET-MAD, where later ones have 112."], "first_starts_that_became_something_else_on_PET-MAD": {"cyclo[BBB]*": 10}, "formation_energy_eV": {"reaction": "3 BH3(g) → BBB* + 4.5 H2(g)", "rev-vdW-DF2": -1.47, "r²SCAN+rVV10": -1.37, "optB88-vdW": -1.28, "RPBE": -1.06, "range": "0.41 eV, 32% of their mean size (0.19 eV without RPBE)", "signs": "agree"}, "formation_energy_per_atom_eV": {"rev-vdW-DF2": -0.49, "r²SCAN+rVV10": -0.46, "optB88-vdW": -0.43, "RPBE": -0.35}, "in_rev-vdW-DF2": {"bonded": "B to 3 Al; B to 2 Al; B to 4 Al and 1 Cu", "bonds_to_the_slab_Å": {"B1–Al(s)": [2.05, 2.22, 2.36], "B2–Al(s)": [2.2, 2.2], "B3–Cu(s)": [2.1], "B3–Al(s)": [2.17, 2.19, 2.44, 2.61]}, "own_bonds_Å": {"B1–B2": 1.54, "B2–B3": 1.62}, "bader_charge_e": -3.42, "bader_charges_e": {"B1": -1.15, "B2": -1.03, "B3": -1.24}, "work_function_eV": {"clean": 4.06, "with_it": 4.46}, "d_band_centre_of_the_bonded_atoms_when_clean_eV": -3.8, "largest_move_of_a_slab_atom_Å": 0.65, "wavenumbers_cm-1": "272 315 336 374 430 467 477 891 1230", "poses_and_their_eV_above_it_on_the_structures_mesh": [["B to 3 Al; B to 2 Al; B to 4 Al and 1 Cu", 0.0], ["B to 4 Al and 1 Cu; B to 2 Al; B to 3 Al", 0.02], ["B to 3 Al; B to 2 Al; B to 4 Al and 1 Cu", 0.02], ["B to 2 Al and 1 Cu (×2); B to 4 Al and 1 Cu", 0.28], ["B to 3 Al and 1 Cu (×2); B to 2 Al and 1 Cu", 0.31]], "structure_Å": "B1 0.00 0.00 1.51; B2 0.41 -1.47 1.72; B3 0.67 -2.90 0.98; Al(s) 1.51 -0.63 0.01; Al(s) -1.29 -1.59 0.34; Al(s) -0.66 1.58 0.38; Cu(s) 0.59 -2.74 -1.11; Al(s) 2.54 -3.80 0.29; Al(s) -0.42 -4.67 0.34"}, "run_times": ["a search for a fragment's poses with the learned potential PET-MAD (91 atoms): 393 s on 16 vCPUs (Intel Xeon).", "relaxations with a learned potential, and not DFT (91 atoms): 18 s on one shared H100.", "rev-vdW-DF2 relaxation of a slab, 6 runs (88 to 91 atoms): 45 to 177 s each on 16 vCPUs (AMD EPYC, Intel Xeon).", "rev-vdW-DF2 single point on a slab, with a search for lower electronic states, 3 runs (88 to 91 atoms): 23 to 272 s each on 16 vCPUs (AMD EPYC).", "r²SCAN+rVV10 single point on a slab, with a search for lower electronic states, 2 runs (88 to 91 atoms): 96 to 422 s each on 16 vCPUs (AMD EPYC, Intel Xeon).", "optB88-vdW single point on a slab, with a search for lower electronic states, 2 runs (88 to 91 atoms): 29 to 46 s each on 16 vCPUs (AMD EPYC).", "RPBE single point on a slab, with a search for lower electronic states, 2 runs (88 to 91 atoms): 28 to 45 s each on 16 vCPUs (AMD EPYC, Intel Xeon).", "rev-vdW-DF2 force constants of an adsorbate by finite differences in the DFT code (91 atoms): 402 s on 16 vCPUs (AMD EPYC)."]}